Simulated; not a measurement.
{"formula": "UAmO4", "space_group": "R-3m", "property": "magnetic ordering temperature, exchange couplings and magnons", "method": {"name": "r²SCAN+U (U = 1 eV on uranium) fit to collinear orders' energies, with a classical Monte Carlo", "program": "The DFT code and UppASD 6.0.2", "known_error": "Our tests had too few crystals with such spins to give its error."}, "notes": ["Because of the f moments of Am and U, none of the figures below is given as a value.", "The couplings are from the energies of collinear orders, with the relaxed crystal held. 21 runs were made, in cells of up to 24 atoms. The k-meshes have 60 to 256 points. The order's distortion, which is averaged out of the structure, is left out of these runs too. It lowers the calculated order, so the model can understate that order's stability and its ordering temperature.", "The Curie–Weiss temperature is much rougher than an ordering temperature, and can have the wrong sign where couplings compete.", "With a U the couplings and magnons may still be too strong. Classical spins order too low, which can hide that in the temperature.", "The remaining notes are on the crystal's structure and ground state.", "Nearly all the compounds of Am from which the hull is built are copies of like elements' compounds, so a missing competing phase is likelier than usual.", "A partly filled 5f shell has several states in r²SCAN, and a calculation can end in one that is up to 0.1 eV per atom above the lowest, with another gap and another ranking of the magnetic orders. In our tests against measurement, r²SCAN bound trivalent americium too weakly, by about 0.8 eV for each Am atom, and tetravalent by 0.4. So it can make americium divalent where it really isn't.", "The ground state's moments on uranium and americium are the spins alone, without the orbital moments that spin–orbit coupling brings. The real moments on uranium and americium, and their order, may be quite different, or they may vanish.", "An order of f orbitals can distort a crystal far more here than it really does.", "r²SCAN puts the filled 5f levels of americium too high and the empty ones too low, so the real gap may be much wider than r²SCAN's, as it was by 1.5 to 2 eV in our tests of three dioxides.", "The ground state's two gaps alone don't show whether spin–orbit coupling has inverted the bands.", "With spin–orbit coupling a gap in r²SCAN+U is usually too narrow, unless the bands are inverted, so it needn't be nearer the real one than the gap without.", "r²SCAN+U can choose the wrong magnetic order, or give one to a crystal that really has none."], "caution": "The crystal's structure or ground state is in some doubt; see the notes after the results.", "values": {"curie_temperature_K": null}, "structure": {"cell": {"a": 3.911, "c": 18.217}, "sites": [["U", "3a", 0, 0, 0], ["Am", "3b", 0, 0, 0.5], ["O", "6c", 0, 0, 0.1174], ["O", "6c", 0, 0, 0.3674]], "relaxed_in": "r²SCAN+U (U = 1 eV on uranium)", "starting_structure": "a guess, made by putting other elements into another crystal's structure, with its cell estimated from like compounds, by learned potentials and a fit to DFT's volumes"}, "ground_state": {"method": "r²SCAN+U", "program": "dft", "energy_above_hull_meV_per_atom": 0, "magnetic_order": "ferromagnetic"}, "notes_on_the_results": {"notes": ["They are fitted to E = −Σ J e·e over pairs of unit vectors, so a positive J favours parallel spins. There are 11 couplings, out to 7.6 Å, which take in those of longer bonds. Of the couplings, 6 are too small to tell from none, and taken as none. The fit misses the energies by 1.1 meV per spin, where those energies span 26 meV per spin. With only 7 of the couplings it misses by 1.6, so the others may be standing in for something else, and the results are rough. The spins are U 1.0 and Am 6.0 μB, by the orders' net moments. Spin–orbit coupling is left out, and the functional describes the f moments of Am and U badly, so what follows may be far from the truth.", "The chief couplings in meV, each with the first atom's number of such neighbours: U–Am +4.17 (6 at 3.78 Å); U–U −1.67 (6 at 3.91 Å), −0.88 (6 at 7.57 Å); Am–Am −1.20 (6 at 3.91 Å), +1.31 (6 at 7.57 Å).", "All of one atom's couplings add up to: U +9.74, Am +25.7 meV.", "In the model this order is stable against every small turn, so no spiral, canting or other order lies lower.", "In a classical Monte Carlo (UppASD) it orders at 44 K, against 73 K in mean field. Couplings that oppose this order cancel 39% of those that favour it. The Monte Carlo's figure is sensitive to errors in that share. The Curie–Weiss temperature is +32 K for these classical spins.", "Magnons, by UppASD's linear spin-wave theory without anisotropy: their band is 58 meV wide, and the stiffness D of ħω = Dq² is 9.2 meV Å², the geometric mean of three principal values that run from 3.1 to 79. That is an exchange stiffness A of 0.32 pJ/m.", "With the same couplings, quantum spins that all had one S would have mean-field and Curie–Weiss temperatures (S + 1)/S times as large as these classical ones. But the model's moments differ in size, and if the real spins do too, no such factor holds.", "The remaining notes are on the crystal's structure and ground state.", "One compound that might be among its lowest competing phases, U₉AmO₂₀ (structure by analogy, space group P-1, with 30 atoms in its primitive cell), went uncalculated, so the energy above the hull may be too low.", "An order of the f orbitals strains the crystal by up to 1.8% and shifts atoms by up to 0.02 Å, which is averaged out in the structure that is given."]}, "run_times": {"this_property": ["r²SCAN+U single point, 10 runs (spin-polarised): from 86 s (6 atoms, 256 k-points) to 4.8 min (12 atoms, 120 k-points) on 4 vCPUs (Intel Xeon), summing to 28 min.", "r²SCAN+U single point, 11 runs (spin-polarised): from 24 s to 16 min (both of those: 24 atoms, 60 k-points) on 16 vCPUs, summing to 39 min.", "UppASD, classical Heisenberg Monte Carlo temperature scan with the model's ground state and spin waves (2 spins and 18 couplings per cell, supercells of some thousands of spins): 17 s on 16 vCPUs (AMD EPYC).", "Together these used 12 vCPU-hours."]}}